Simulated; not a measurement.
{"formula": "Ti3PdPtIn3", "space_group": "P-6", "property": "plasma frequency and Fermi velocity", "method": {"name": "r²SCAN", "program": "The DFT code and BoltzTraP2 26.3.1", "known_error": "In our tests on 28 metals, its plasma frequencies missed the measured ones by 13% in the median and were mostly too high, most of all in the magnets Fe and FeSn, at 1.7 and 2.6 times the measured."}, "notes": ["BoltzTraP2 interpolated the bands from 1360 irreducible k-points. The sums over the Fermi surface are at 300 K, without spin–orbit coupling. The plasma frequency is Drude's, unscreened. All electrons are taken to have one mean free path λ, which isn't calculated. Correlations that make electrons heavier are left out.", "These are the figures of the magnetic order that is given, and can change much with that order.", "The remaining notes are on the crystal's structure and ground state.", "r²SCAN can give a metal moments that are too large, or that the real one lacks, and can choose the wrong order."], "caution": "The crystal's structure or ground state is in some doubt; see the notes after the results.", "values": {"plasma_frequency_eV": 2.91, "rms_fermi_velocity_1e5_m_per_s": 3.92, "resistivity_times_mean_free_path_1e-16_ohm_m2": 24.8, "lowest_plasma_frequency_eV": 1.87, "highest_plasma_frequency_eV": 4.3, "resistivity_times_mean_free_path_along_best_axis_1e-16_ohm_m2": 12.3, "resistivity_times_mean_free_path_along_worst_axis_1e-16_ohm_m2": 50.8, "spin_polarisation_of_current_percent": -4}, "structure": {"cell": {"a": 7.414, "c": 3.045}, "sites": [["Ti", "3j", 0.0755, 0.3375, 0], ["Pd", "1b", 0, 0, 0.5], ["Pt", "1d", "1/3", "2/3", 0.5], ["In", "3k", 0.4255, 0.3283, 0.5]], "relaxed_in": "r²SCAN", "starting_structure": "a calculated one from the Open Quantum Materials Database"}, "ground_state": {"method": "r²SCAN", "program": "dft", "energy_above_hull_meV_per_atom": 12, "magnetic_order": "ferrimagnetic", "kind_of_order_is_decided_in_this_method": false}, "notes_on_the_results": {"notes": ["The plasma frequency is 1.87 eV in the ab plane and 4.30 along c, with a root mean square of 2.91.", "The resistivity times λ is 50.8 × 10⁻¹⁶ Ω m² in the ab plane and 12.3 along c, with a harmonic mean of 24.8.", "The mean plasma frequency is 2.02 eV for the majority spin and 2.10 eV for the minority spin, which add in squares. In these sums the two spins have 0.22 and 0.16 states per eV and atom, with root-mean-square velocities of 3.56 and 4.37 × 10⁵ m/s. With one relaxation time, the current's spin polarisation is 4%, in favour of the minority spin.", "The remaining notes are on the crystal's structure and ground state.", "The magnetic order is undecided, since the lowest states are too close to rank with confidence."]}, "run_times": {"this_property": ["r²SCAN single point with band energies, 6 runs (8 atoms, 768 k-points, spin-polarised): from 48 s (bands at 200 k-points) to 70 s (bands at 680 k-points) on 16 vCPUs (AMD EPYC), summing to 6.2 min.", "BoltzTraP2, band interpolation and Boltzmann transport, 3 runs (8 atoms, 11 bands): from 5 s (200 irreducible k-points) to 12 s (1,360 irreducible k-points) on 4 vCPUs (AMD EPYC), summing to 23 s.", "Together these used 1.7 vCPU-hours."]}}